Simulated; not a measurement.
{"series": "Loss of mmp from M(mmp) as a radical, in the gas", "what_changes": "the central atom, M", "about": "These values are gathered from the members' own records, and the series may have further members that aren't given here. A pair of members is compared in the methods that have both. The methods disagree on it if two put it in opposite orders, each by more than any stated margin, and it's otherwise too close to tell if one is within that margin. Signs are counted likewise. A percentage is null where the mean size is within the margin. Agreement between methods doesn't show that they're right.", "quantities": [{"quantity": "the reaction's enthalpy at 298 K, in kJ/mol", "methods_and_checks": [{"for": ["Li(mmp)", "Ga(mmp)", "In(mmp)"], "about": "Single points, in Gaussian bases, on PBE0-D3(BJ) structures, with shared vibrational and spin–orbit terms. CCSD(T) is in a triple-zeta basis, with MP2's correction to quadruple zeta. A member may never have been made. The check that follows covers only the members that are marked as within it. On 36 measured main-group bond enthalpies (nearly all to H, halogens or alkyls, and none of them to Ga or In), ωB97M-V is off by a mean of 10 kJ/mol (3.1%), and passes the marks that were set beforehand."}, {"for": ["Cu(mmp)", "Ag(mmp)"], "about": "Single points, in Gaussian bases, on PBE0-D3(BJ) structures, with shared vibrational and spin–orbit terms. CCSD(T) is in a triple-zeta basis, with MP2's correction to quadruple zeta. A member may never have been made. The check that follows covers only the members that are marked as within it. On 30 measured transition metals' bond enthalpies (nearly all to F, Cl or methyl, and none of them to Zr or Hf), ωB97M-V is off by a mean of 18 kJ/mol (4.8%), and passes the marks that were set beforehand."}], "members": [{"member": "Li(mmp)", "ωB97M-V": 419.2, "PBE0-D3(BJ)": 389.8, "r²SCAN-D4": 384.7, "ωB97M(2)": 415.3, "CCSD(T)": 428.4}, {"member": "Cu(mmp)", "note": "ωB97M-V's reaction energy is 30 kJ/mol below CCSD(T)'s 314 (both electronic), so the main value is unsure. The DFT code warned of Cu in CCSD(T) (reference not lowest), so that method's value is less sure.", "ωB97M-V": 279.9, "PBE0-D3(BJ)": 249.2, "r²SCAN-D4": 264.9, "ωB97M(2)": 292.1, "CCSD(T)": 309.7}, {"member": "Ag(mmp)", "ωB97M-V": 216.0, "PBE0-D3(BJ)": 182.0, "r²SCAN-D4": 188.6, "ωB97M(2)": 214.8, "CCSD(T)": 219.2}, {"member": "Ga(mmp)", "ωB97M-V": 420.7, "PBE0-D3(BJ)": 404.4, "r²SCAN-D4": 403.4, "ωB97M(2)": 432.2, "CCSD(T)": 432.2}, {"member": "In(mmp)", "note": "In has a degenerate ground state, whose spin–orbit lowering (about 19 kJ/mol to first order) is treated only roughly, and may be missed in part or wholly. Every method shares that error.", "ωB97M-V": 364.3, "PBE0-D3(BJ)": 346.5, "r²SCAN-D4": 346.8, "ωB97M(2)": 374.7, "CCSD(T)": 375.5}], "agreement": {"margin": 4.0, "all methods": {"on_each_member's_sign": {"agree": 5, "disagree": 0}, "on_each_pair's_order": {"agree": 9, "disagree": 0, "too_close_to_tell": 1}}, "PBE0-D3(BJ) against ωB97M-V": {"on_each_member's_sign": {"agree": 5, "disagree": 0}, "on_each_pair's_order": {"agree": 9, "disagree": 0, "too_close_to_tell": 1}, "mean_difference": -25.6, "mean_absolute_difference_as_percent_of_the_mean_size": 7.5, "mean_absolute_difference_in_changes_between_members_as_percent_of_their_mean_size": 8.8}, "r²SCAN-D4 against ωB97M-V": {"on_each_member's_sign": {"agree": 5, "disagree": 0}, "on_each_pair's_order": {"agree": 9, "disagree": 0, "too_close_to_tell": 1}, "mean_difference": -22.3, "mean_absolute_difference_as_percent_of_the_mean_size": 6.6, "mean_absolute_difference_in_changes_between_members_as_percent_of_their_mean_size": 8.9}, "ωB97M(2) against ωB97M-V": {"on_each_member's_sign": {"agree": 5, "disagree": 0}, "on_each_pair's_order": {"agree": 9, "disagree": 0, "too_close_to_tell": 1}, "mean_difference": 5.8, "mean_absolute_difference_as_percent_of_the_mean_size": 2.3, "mean_absolute_difference_in_changes_between_members_as_percent_of_their_mean_size": 8.2}, "CCSD(T) against ωB97M-V": {"on_each_member's_sign": {"agree": 5, "disagree": 0}, "on_each_pair's_order": {"agree": 9, "disagree": 0, "too_close_to_tell": 1}, "mean_difference": 13.0, "mean_absolute_difference_as_percent_of_the_mean_size": 3.8, "mean_absolute_difference_in_changes_between_members_as_percent_of_their_mean_size": 10.1}}}]}